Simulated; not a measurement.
{"formula": "Sr2CaAl2Ge2", "space_group": "Immm", "property": "relaxed structure and formation energy", "method": {"name": "r²SCAN", "program": "dft", "known_error": "On alloys and other crystals with few anions or none in our tests, it missed measured formation enthalpies by 0.05 eV per atom and volumes by 1.5% on average. Its competing phases and elements may have used any of our builds. Put on one zero, their energies agreed within 0.13 meV per atom in nine of ten, but about one magnetic run in fifty ended in another state."}, "notes": ["A learned potential took the relaxation's first steps, and DFT finished it. No distortion of lower symmetry was looked for, except any that an order of spins or orbitals brings, so the crystal may be unstable against one.", "The hull is built from a list of measured and predicted phases of these elements, in the same method. Most of those were relaxed by a learned potential and then loosely by DFT, which in a few left the potential's cell as it was.", "The states at the Fermi level are averaged over about 0.1 eV.", "The formation energy is relative to fcc Sr (ferromagnetic in r²SCAN, unlike the real metal; the moments lower that metal by about 8 meV per Sr atom), fcc Ca, fcc Al and diamond Ge.", "Our list of phases has no other structure of this formula, so none was compared."], "values": {"formation_energy_eV_per_atom": -0.581, "energy_above_hull_meV_per_atom": 23, "cohesive_energy_eV_per_atom": 3.53, "band_gap_eV": 0.0, "states_at_fermi_level_per_eV_per_atom": 0.27, "unenhanced_sommerfeld_coefficient_mJ_per_K2_per_mol_of_atoms": 0.65, "density_g_per_cm3": 3.6, "volume_Å3_per_atom": 27.31, "magnetic_order": "none", "dimensions_of_bonding": 3, "is_polar": false, "nearest_neighbours_Å": {"Al–Al": 2.5, "Al–Ge": 2.53, "Sr–Ge": 3.28, "Ca–Al": 3.41}, "neighbours": {"Sr": "5 Ge (4 at 3.28 and 1 at 3.40 Å), 2 Al at 3.29 Å, 6 Sr (4 at 4.07 and 2 at 4.18 Å) and 2 Ca at 4.10 Å", "Ca": "8 Al at 3.41 Å, 4 Ge at 3.58 Å and 4 Sr at 4.10 Å", "Al": "1 Al at 2.50 Å, 2 Ge at 2.53 Å, 2 Sr at 3.29 Å and 4 Ca at 3.41 Å", "Ge": "2 Al at 2.53 Å (112° apart), 5 Sr (4 at 3.28 and 1 at 3.40 Å) and 2 Ca at 3.58 Å"}, "lowest_mixture_of_other_formulas": [{"formula": "Sr3Al2Ge2", "space_group": "Immm", "share_of_atoms": 0.667, "formation_energy_eV_per_atom": -0.602, "structure_is_from": "the Materials Project"}, {"formula": "Ca3Al2Ge2", "space_group": "Immm", "share_of_atoms": 0.333, "formation_energy_eV_per_atom": -0.608, "structure_is_from": "the Materials Project"}], "energy_above_that_mixture_meV_per_atom": 23}, "structure": {"cell": {"a": 4.183, "b": 4.761, "c": 19.197}, "sites": [["Sr", "4i", 0, 0, 0.1836], ["Ca", "2b", 0, 0.5, 0.5], ["Al", "4j", 0.5, 0, 0.4348], ["Ge", "4i", 0, 0, 0.3607]], "relaxed_in": "r²SCAN", "before_relaxation": {"source": "a calculated one from the Open Quantum Materials Database", "space_group": "Immm", "cell": {"a": 4.2, "b": 4.743, "c": 19.27}, "sites": [["Sr", "4i", 0, 0, 0.184], ["Ca", "2b", 0, 0.5, 0.5], ["Al", "4j", 0.5, 0, 0.4347], ["Ge", "4i", 0, 0, 0.3599]]}}, "notes_on_the_results": {"notes": ["No moments survive from a start with parallel spins.", "Its electrons could fill whole bands, but these overlap the next by at least 1.25 eV."]}, "run_times": {"relaxation_and_ground_state": ["The learned potential PET-MAD, first guess at the structure, which DFT may not use (7 atoms): 14 s on 4 vCPUs (AMD EPYC).", "r²SCAN single point, 4 runs (7 atoms): from 8 s (160 k-points, light settings) to 18 s (512 k-points) on 4 vCPUs (AMD EPYC), summing to 51 s.", "r²SCAN relaxation (7 atoms, 200 k-points, 5 steps): 10 s on 16 vCPUs (AMD EPYC).", "r²SCAN single point with band energies (7 atoms, 240 k-points, bands at 239 k-points): 12 s on 16 vCPUs (AMD EPYC).", "Together these used 10 vCPU-minutes."]}}